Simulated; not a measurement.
{"formula": "Ba3Fe3O8", "space_group": "Amm2", "property": "relaxed structure and formation energy", "method": {"name": "r²SCAN+U (U = 2.5 eV on Fe)", "program": "dft", "known_error": "On oxides and halides with a U in our tests, it missed measured formation enthalpies by 0.03 eV per atom and volumes by 1% on average. Its competing phases and elements may have used any of our builds. Put on one zero, their energies agreed within 0.13 meV per atom in nine of ten, but about one magnetic run in fifty ended in another state."}, "notes": ["A learned potential took the relaxation's first steps, and DFT finished it. No distortion of lower symmetry was looked for, except any that an order of spins or orbitals brings, so the crystal may be unstable against one.", "The hull is built from a list of measured and predicted phases of these elements, in the same method. Most of those were relaxed by a learned potential and then loosely by DFT, which in a few left the potential's cell as it was.", "The energies of the metals with a U, and of O₂, F₂ and Cl₂, each have a shift that is fitted to measured formation enthalpies.", "A label such as Ba1 counts that element's sites, in the structure's order.", "The formation energy is relative to bcc Ba, Fe's fitted energy and O₂'s fitted energy.", "r²SCAN+U can choose the wrong magnetic order, or give one to a crystal that really has none."], "caution": "Some of these results are doubtful; see the notes after them.", "values": {"formation_energy_eV_per_atom": -2.247, "energy_above_hull_meV_per_atom": 62, "band_gap_eV": 0.0, "states_at_fermi_level_per_eV_per_atom": 0.06, "unenhanced_sommerfeld_coefficient_mJ_per_K2_per_mol_of_atoms": 0.14, "density_g_per_cm3": 5.87, "volume_Å3_per_atom": 14.3, "magnetic_order": "ferrimagnetic", "kind_of_order_is_decided_in_this_method": true, "net_moment_μB_per_formula_unit": 4.0, "dimensions_of_bonding": 3, "is_polar": true, "nearest_neighbours_Å": {"Fe–O": 1.84, "Ba–O": 2.73}, "neighbours": {"Ba1": "12 O at 2.81 to 3.01 Å [BaO₁₂ anticuboctahedron]", "Ba2 and Ba4": "10 O at 2.77 to 2.97 Å", "Ba3": "11 O at 2.73 to 3.11 Å", "Fe1": "6 O at 1.95 to 2.04 Å [FeO₆ octahedron, angles 81 to 96°]", "Fe2": "5 O (1 at 1.84, 2 at 1.93 and 2 at 2.06 Å) [FeO₅ square pyramid]", "Fe3": "5 O (2 at 1.87, 1 at 1.94 and 2 at 2.00 Å) [FeO₅ square pyramid]", "O1, O2, O4 and O5": "2 Fe at 1.94 to 2.02 Å (78 to 83° apart) and 4 Ba at 2.73 to 2.97 Å", "O3, O6 and O7": "2 Fe at 1.84 to 2.06 Å (165 to 177° apart) and 4 Ba at 2.77 to 3.11 Å"}, "shortest_distances_of_other_pairs_Å": {"Fe–Fe": 2.5, "Ba–Fe": 3.28, "Ba–Ba": 3.9}, "lowest_mixture_of_other_formulas": [{"formula": "Ba2Fe2O5", "space_group": "P2_1/c", "share_of_atoms": 0.643, "formation_energy_eV_per_atom": -2.365, "structure_is_from": "the Materials Project"}, {"formula": "BaFeO3", "space_group": "R3m", "share_of_atoms": 0.357, "formation_energy_eV_per_atom": -2.208}], "energy_above_that_mixture_meV_per_atom": 62}, "structure": {"cell": {"a": 13.991, "b": 5.706, "c": 10.031}, "sites": [["Ba", "2a", 0, 0, 0], ["Ba", "2b", 0.5, 0, 0.0032], ["Ba", "4c", 0.1472, 0, 0.6677], ["Ba", "4c", 0.3368, 0, 0.3268], ["Fe", "4c", 0.0943, 0, 0.3372], ["Fe", "4c", 0.2384, 0, 0.0166], ["Fe", "4c", 0.4105, 0, 0.6374], ["O", "2a", 0, 0, 0.4897], ["O", "2b", 0.5, 0, 0.4897], ["O", "4c", 0.1652, 0, 0.1695], ["O", "4d", 0, 0.231, 0.265], ["O", "4e", 0.5, 0.2137, 0.7336], ["O", "8f", 0.1801, 0.2422, 0.9105], ["O", "8f", 0.3344, 0.248, 0.0835]], "relaxed_in": "r²SCAN+U (U = 2.5 eV on Fe)", "before_relaxation": {"source": "a calculated one from the Materials Project", "space_group": "Amm2", "cell": {"a": 14.159, "b": 5.789, "c": 10.186}, "sites": [["Ba", "2a", 0, 0, 0], ["Ba", "2b", 0.5, 0, 0.007], ["Ba", "4c", 0.1474, 0, 0.6679], ["Ba", "4c", 0.3393, 0, 0.3279], ["Fe", "4c", 0.0937, 0, 0.3381], ["Fe", "4c", 0.2393, 0, 0.0193], ["Fe", "4c", 0.4102, 0, 0.641], ["O", "2a", 0, 0, 0.4903], ["O", "2b", 0.5, 0, 0.4939], ["O", "4c", 0.1655, 0, 0.1727], ["O", "4d", 0, 0.2314, 0.2657], ["O", "4e", 0.5, 0.2183, 0.7372], ["O", "8f", 0.1799, 0.2397, 0.9129], ["O", "8f", 0.3318, 0.244, 0.0838]]}}, "notes_on_the_results": {"notes": ["The states at the Fermi level are averaged over about 0.1 eV. Its bands overlap so little that this average may be what gives it most of them, so they and the Sommerfeld coefficient are only rough.", "Through its 10 to 12 O, each Ba shares faces with 6 to 7 Ba and 3 to 8 Fe, edges with 0 to 4 Fe, and corners with 7 to 12 Ba and 0 to 3 Fe. Through its 6 O, Fe1 shares faces with 7 Ba and 1 Fe, and corners with 3 Ba and 3 Fe (Fe–O–Fe 165 to 177°). Through its 5 O, Fe2 shares faces with 4 Ba, edges with 4 Ba, and corners with 5 Fe (Fe–O–Fe 165 to 177°). Through its 5 O, Fe3 shares faces with 3 Ba and 1 Fe, edges with 4 Ba, and corners with 3 Ba and 2 Fe (Fe–O–Fe 173°).", "Another structure of this formula, one from the Materials Project in space group Pmma, lies 27 meV per atom below the crystal. That structure has a formation energy of −2.275 eV per atom and 14.3 Å³ per atom, and is listed with 56 atoms in its primitive cell. On its own mesh of k-points, that structure's gap is 0.1 eV in r²SCAN+U (a full calculation may find another magnetic order, and a gap that differs by about 1 eV).", "In its magnetic order, a distortion strains the crystal by up to 0.2% and shifts atoms by up to 0.09 Å, which is averaged out in the structure that is given. Before that averaging, half of Fe3 has 5 O (2 at 1.89, 1 at 1.90 and 2 at 2.11 Å) and half has 5 O (2 at 1.86, 2 at 1.89 and 1 at 1.98 Å); half of Fe1 has 6 O (3 at 1.94, 1 at 1.96 and 2 at 2.07 Å) and half has 6 O at 1.94 to 2.10 Å; half of Fe2 has 5 O (1 at 1.85, 2 at 1.94 and 2 at 2.01 Å) and half has 5 O (1 at 1.83, 2 at 1.91 and 2 at 2.12 Å).", "Occupations of the d shells' natural orbitals, out of 1 for each spin, with U = 2.5 eV on Fe: Fe1, majority 1.00 × 3, 0.95, 0.94 and minority 0.29 × 2, 0.13, 0.12, 0.11; Fe2, majority 1.00 × 2, 0.99, 0.98, 0.95 and minority 0.28, 0.26, 0.15 × 2, 0.13; half of Fe3, majority 1.00 × 2, 0.99, 0.98 × 2 and minority 0.29, 0.27, 0.16, 0.14, 0.12; half of Fe3, majority 1.00 × 2, 0.99, 0.98, 0.73 and minority 0.37, 0.31, 0.20 × 2, 0.16.", "The electrons with a U may settle in several states, and this is the lowest that a search found in this cell.", "Any gap is under 0.05 eV, as the valence and conduction bands touch or nearly do.", "The crystal comes out as a metal with its U, which suits insulators: a U favours moments, and an order of charges or orbitals that would open a gap can be missed."]}, "run_times": {"relaxation_and_ground_state": ["The learned potential PET-OMat, first guess at the structure, which DFT may not use (28 atoms): 11 s on 4 vCPUs (AMD EPYC).", "r²SCAN+U single point, 8 runs (28 atoms, spin-polarised): from 25 s (16 k-points, light settings) to 57 s (32 k-points) on 4 vCPUs (AMD EPYC), summing to 5.1 min.", "r²SCAN+U single point, 57 runs (spin-polarised): from 16 s (28 atoms, 24 k-points) to 3.3 min (56 atoms, 120 k-points) on 16 vCPUs (AMD EPYC), summing to 43 min.", "r²SCAN+U search for the lowest filling of the orbitals, 3 runs (28 atoms, 9 k-points, spin-polarised, light settings): 38 s to 2.9 min each on 4 vCPUs (AMD EPYC), summing to 5.7 min.", "r²SCAN+U relaxation, 10 runs (spin-polarised): from 94 s (28 atoms, 147 k-points, 6 steps) to 4.6 min (28 atoms, 147 k-points, 14 steps) on 16 vCPUs (AMD EPYC), summing to 30 min.", "r²SCAN+U single point (28 atoms, 72 k-points, light settings): 1.9 min on 4 vCPUs (AMD EPYC).", "r²SCAN+U single point with band energies, 3 runs (28 atoms, 243 k-points, spin-polarised): from 1.7 min (bands at 22 k-points) to 3.7 min (bands at 166 k-points) on 16 vCPUs (AMD EPYC), summing to 7.2 min.", "Together these used 22 vCPU-hours."]}}